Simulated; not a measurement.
{"formula": "MnFeB", "space_group": "P-1", "property": "plasma frequency and Fermi velocity", "method": {"name": "r²SCAN", "program": "The DFT code and BoltzTraP2 26.3.1", "known_error": "In our tests on 28 metals, its plasma frequencies missed the measured ones by 13% in the median and were mostly too high, most of all in the magnets Fe and FeSn, at 1.7 and 2.6 times the measured."}, "notes": ["BoltzTraP2 interpolated the bands from 2664 irreducible k-points. The sums over the Fermi surface are at 300 K, without spin–orbit coupling. The plasma frequency is Drude's, unscreened. All electrons are taken to have one mean free path λ, which isn't calculated. Correlations that make electrons heavier are left out.", "These are the figures of the magnetic order that is given, and can change much with that order.", "The remaining notes are on the crystal's structure and ground state.", "The crystal's structure is within 0.1 Å of space group C2/m.", "r²SCAN puts the magnetic metals Cr, Fe and Co too low in energy beside many of their compounds, so one that has been made can seem unstable, most of all where that element is among its competing phases.", "r²SCAN can give a metal moments that are too large, or that the real one lacks, and can choose the wrong order."], "caution": "The crystal's structure or ground state is in some doubt; see the notes after the results.", "values": {"plasma_frequency_eV": 2.28, "rms_fermi_velocity_1e5_m_per_s": 2.21, "resistivity_times_mean_free_path_1e-16_ohm_m2": 22.1, "lowest_plasma_frequency_eV": 1.88, "highest_plasma_frequency_eV": 2.51, "resistivity_times_mean_free_path_along_best_axis_1e-16_ohm_m2": 18.8, "resistivity_times_mean_free_path_along_worst_axis_1e-16_ohm_m2": 30.9}, "structure": {"cell": {"a": 4.201, "b": 4.202, "c": 4.217, "alpha": 105.68, "beta": 118.25, "gamma": 104.37}, "sites": [["Mn", "2i", 0.1569, 0.4845, 0.3318], ["Fe", "2i", 0.3253, 0.1658, 0.8471], ["B", "2i", 0.2809, 0.994, 0.2807]], "relaxed_in": "r²SCAN", "starting_structure": "a calculated one from the Materials Project"}, "ground_state": {"method": "r²SCAN", "program": "dft", "energy_above_hull_meV_per_atom": 88, "magnetic_order": "antiferromagnetic"}, "notes_on_the_results": {"notes": ["The plasma frequency is 2.51 eV at 14° from the normal to the bc plane, 2.40 at 14° from [011] and 1.88 at 17° from [01−1], with a root mean square of 2.28. On their own k-mesh, these sums have 0.38 states per eV and atom at the Fermi level.", "The resistivity times λ is 18.8 × 10⁻¹⁶ Ω m² at 18° from a, 20.0 at 23° from [011] and 30.9 at 17° from [01−1], with a harmonic mean of 22.1.", "The remaining notes are on the crystal's structure and ground state.", "The crystal's relaxation began in space group Fmmm with 6 atoms in the primitive cell, and didn't keep that symmetry.", "Against the structure on which the magnetic orders were first compared, the lowest one's relaxation strains the crystal by up to 1.8% and shifts atoms by up to 0.15 Å."]}, "run_times": {"this_property": ["r²SCAN single point with band energies, 10 runs (12 atoms, 840 k-points, spin-polarised): from 40 s (bands at 532 k-points) to 75 s (bands at 320 k-points) on 16 vCPUs, summing to 9.9 min.", "BoltzTraP2, band interpolation and Boltzmann transport, 3 runs (12 atoms): from 4 s (10 bands, 331 irreducible k-points) to 35 s (12 bands, 2,664 irreducible k-points) on 4 vCPUs (Intel Xeon), summing to 46 s.", "Together these used 2.7 vCPU-hours."]}}